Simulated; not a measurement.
{"formula": "Na2Li2PaSe4", "space_group": "C2/m", "property": "refractive index and optical absorption", "method": {"name": "r²SCAN by independent particles, moved to HSE06's gap, without excitons, local fields, phonons or spin–orbit coupling", "program": "dft", "known_error": "We have no test on magnets, and in our tests on 54 other crystals with direct gaps over 1.2 eV, it missed the refractive index measured below the gap by 3% on average."}, "notes": ["Spin–orbit coupling, which is left out, splits a partly filled f shell, and may change the gap and this spectrum markedly.", "The onsets share the error of HSE06's gap. We have no test on such magnets, and in our tests on four magnetic dioxides of actinides HSE06 missed the measured gap by 0.3 eV on average.", "Coordinates of k are in the reciprocal axes of the conventional cell.", "The remaining notes are on the crystal's structure and ground state.", "Few compounds of Pa have been made, so a missing competing phase is likelier than usual.", "A partly filled 5f shell has several states in r²SCAN, and a calculation can end in one that is up to 0.1 eV per atom above the lowest, with another gap and another ranking of the magnetic orders.", "r²SCAN puts the filled 5f levels of protactinium too high and the empty ones too low, so the real gap may be much wider than r²SCAN's.", "With spin–orbit coupling a gap in r²SCAN is usually too narrow, so it needn't be nearer the real one than the gap without.", "r²SCAN can choose the wrong magnetic order, or give one to a crystal that really has none."], "caution": "Some of these results are doubtful; see the notes after them.", "structure": {"cell": {"a": 15.439, "b": 4.185, "c": 7.779, "beta": 118.32}, "sites": [["Na", "4i", 0.1532, 0, 0.5416], ["Li", "4i", 0.32, 0, 0.0221], ["Pa", "2a", 0, 0, 0], ["Se", "4i", 0.2119, 0, 0.1926], ["Se", "4i", 0.4962, 0, 0.7433]], "relaxed_in": "r²SCAN", "starting_structure": "a calculated one from the Alexandria database"}, "values": {"refractive_index_at_long_wavelengths": 2.12, "electronic_permittivity": 4.51, "refractive_index_at_589_nm": 2.22, "refractive_index_at_589_nm_by_polarisation": {"at 10° from c": 2.15, "nearly perpendicular to the bc plane": 2.22, "along b": 2.29}, "birefringence_at_long_wavelengths": 0.107, "birefringence_at_589_nm": 0.137, "abbe_number": null, "onset_of_direct_absorption_at_1_per_μm_eV": 2.66, "onset_above_band_gap_eV": 0.56, "onset_of_direct_absorption_at_10_per_μm_eV": 4.51, "direct_absorption_at_589_nm_per_μm": 0, "efficiency_of_an_ideal_solar_cell_0.5_μm_thick_by_direct_absorption_percent": 9.1}, "ground_state": {"method": "r²SCAN", "program": "dft", "energy_above_hull_meV_per_atom": 58, "magnetic_order": "ferromagnetic", "kind_of_order_is_decided_in_this_method": false}, "notes_on_the_results": {"notes": ["Every transition is moved up by 1.54 eV, which makes the least direct gap 2.26 eV, as in HSE06. The band gap in HSE06 is 2.11 eV, and without phonons nothing is absorbed between the two.", "The transition across r²SCAN's least direct gap, at a point near k = (0, 0.35, 0), is forbidden or nearly so: its Kane energy 2|p|²/m is under 0.01 eV. No transition at that point up to 3.0 eV higher has a mean Kane energy of 1 eV.", "Direct absorption that is under 1 per μm, but can still matter in a thick piece, begins at the least direct gap of 2.26 eV.", "Some polarisation reaches 1 per μm at 2.26 eV, and each has done so by 2.98 eV. But they don't all reach it at once until 4.33 eV.", "Up to 9 eV, the mean ε₂, smoothed by 0.1 eV, has peaks of 0.27 at 3.2 eV, 6.2 at 6.2 eV and 6.6 at 8.6 eV.", "The mean index rises by 0.0747 from 656 to 486 nm, for an Abbe number of 16.3, which doesn't count, since the crystal absorbs at or near those wavelengths.", "Sunlight (AM1.5G) offers 12.3 mA/cm² above the band gap of 2.11 eV, of which a film 500 nm thick on a mirror, with no reflection at its front, absorbs 5.5 by direct transitions. With only the radiative loss of a perfect absorber with that gap, a film's efficiency would be 9.1%. That is as uncertain as the absorption near the edge.", "The shift exceeds the gap that it corrects, so the strength of the absorption near the edge is uncertain. Where that absorption is strong, the index is uncertain too, even at long wavelengths. In a magnet one shift for all transitions is crude, and those within an ion's own shell, which colour many such crystals, are missing. With Pa, spin–orbit coupling could lower the edge by anything from almost nothing to about 1.2 eV, and no value from this spectrum is corrected for that. If p, d or f levels of Pa form a band edge, spin–orbit coupling mixes them, which can brighten a weak or forbidden transition, though not one that parity forbids, and can shrink the spread between polarisations. r²SCAN misplaces the f levels of Pa, so the transitions from or to them are unreliable.", "The remaining notes are on the crystal's structure and ground state.", "The ground state's moments on protactinium are the spins alone, without the orbital moments that spin–orbit coupling brings. The real moments on protactinium, and their order, may be quite different, or they may vanish.", "The magnetic order is undecided, since the lowest states are too close to rank with confidence."]}, "run_times": {"this_property": ["HSE06 single point with band energies, 2 runs (9 atoms, 36 k-points, bands at 6 k-points, spin-polarised): 1.7 to 4.1 min each on 16 vCPUs.", "PBEsol+U single point, 3 runs (9 atoms, 16 k-points, spin-polarised): 11 to 99 s each on 4 vCPUs (Intel Xeon), summing to 2.2 min.", "PBEsol+U search for the lowest filling of the orbitals (9 atoms, 16 k-points, spin-polarised, light settings): 3.4 min on 4 vCPUs (Intel Xeon).", "r²SCAN single point with independent-particle optics, 2 runs (9 atoms, 480 k-points, spin-polarised): 2.6 min (1 k-point for the optics, 26 empty bands) and 21 min (53 empty bands, k·p interpolation between the k-points) on 16 vCPUs (Intel Xeon).", "Together these used 8.3 vCPU-hours."]}}